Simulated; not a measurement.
{"formula": "Fe2O2(TeO3)", "space_group": "P2_1/c", "property": "lattice thermal conductivity", "of": {"temperature_K": 600}, "method": {"name": "the phonons' Boltzmann equation with three-phonon, four-phonon and isotope scattering but none by spins, and wave-like tunnelling between branches, on forces from r²SCAN+U", "program": "The DFT code, phono3py 4.13 and FourPhonon 1.3, with our own scripts for the force constants", "known_error": "In our test of r²SCAN near 300 K on 7 crystals with such strongly damped phonons, it was typically a factor of 1.4 from the measured value, and mostly too low. None of those was a metal or a magnet, or held hydrogen."}, "notes": ["The crystal is taken as perfectly ordered, and any mixing of its elements on one kind of site, as in a solid solution, would usually lower the conductivity, and greatly if their masses differ widely.", "The conductivity is a mean over directions, for the perfect lattice as it is at 0 K, whether or not that survives to this temperature.", "The force constants were fitted to the forces in 70 randomly displaced supercells, with Born charges found by perturbation theory with PBEsol+U, on the crystal as relaxed in that, with a U of 3.5 eV on Fe.", "The forces are those of the antiferromagnetic state that was calculated, at 0 K. Heat that the spins carry is left out, and so is their scattering of phonons. That scattering would lower the lattice's part, above all where the spins are disordered. In our test at 300 K, MnF₂, MnO and MnTe, and NiO and Fe₂O₃ with a U, came out at 0.7 to 1.4 times their measured conductivities, but Cr₂O₃ at 3.4 times.", "The strongest bonds set the cubic forces' share, which says little of a loosely held atom.", "The carriers' medians are weighted by the heat that each mode carries, and that of the free path needn't be the product of the other two. These medians follow whichever modes still carry the heat, so more scattering can raise them.", "Branches are counted from the lowest at each wavevector.", "The phonons' mesh has 135 wavevectors, and a listed mode's share of the heat is that of all its equivalent wavevectors together. The modes nearest Γ also stand for the longer waves that the mesh misses, so their shares, and those of the lowest frequencies, depend on the mesh.", "Tunnelling between branches is in the conductivity, and is left out of the shares of the heat and of the medians.", "An element's sites are numbered in the order in which the structure lists them.", "The heat capacity and the diffusivity too are the vibrations' alone.", "Wavevectors q are in the reciprocal axes of the conventional cell.", "The values leave out spin–orbit coupling.", "The remaining notes are on the crystal's structure and ground state.", "In our tests on oxides, the gap in r²SCAN with a U missed measured ones by 0.5 eV on average, and was about as often too wide as too narrow.", "r²SCAN+U can choose the wrong magnetic order, or give one to a crystal that really has none."], "caution": "Some of these results are doubtful; see the notes after them.", "structure": {"cell": {"a": 7.699, "b": 4.955, "c": 10.878, "beta": 103.07}, "sites": [["Fe", "4e", 0.0322, 0.0634, 0.3675], ["Fe", "4e", 0.1838, 0.04, 0.0928], ["Te", "4e", 0.3582, 0.5513, 0.3359], ["O", "4e", 0.0519, 0.7505, 0.4847], ["O", "4e", 0.0945, 0.625, 0.7308], ["O", "4e", 0.2321, 0.1056, 0.6851], ["O", "4e", 0.2594, 0.2078, 0.9362], ["O", "4e", 0.4233, 0.6293, 0.6576]], "relaxed_in": "r²SCAN+U (U = 2.5 eV on Fe)", "starting_structure": "a calculated one from the Materials Project"}, "values": {"conductivity_W_per_m_K": 2.5, "conductivity_by_axis_W_per_m_K": {"a": 2.5, "b": 2.5, "c": 2.4}, "isotopically_pure_conductivity_W_per_m_K": 2.5, "conductivity_in_100_nm_grains_W_per_m_K": 2.0, "frequency_below_which_heat_is_carried_in_100_nm_grains_cm-1": {"50%": 59, "90%": 249}, "percent_of_heat_by_the_lowest_three_branches_in_100_nm_grains": 71, "lattice_thermal_diffusivity_mm2_per_s": 0.8, "isochoric_heat_capacity_MJ_per_m3_K": 3.05, "heat_carriers": {"median_free_path_nm": 26, "median_speed_km_per_s": 2.8, "median_lifetime_ps": 7.6, "percent_of_heat_capacity_that_carries_half_the_heat": 0.4}, "frequency_below_which_heat_is_carried_cm-1": {"50%": 53, "90%": 187}, "percent_of_heat_by_frequency_cm-1": {"0 to 50": 45, "50 to 100": 39, "100 to 150": 4, "150 to 200": 3, "200 to 250": 2, "250 to 300": 1, "300 to 350": 1, "over 350": 5}, "percent_of_heat_by_branch": {"1": 27, "2": 33, "3": 17, "4": 3, "5": 3, "6": 1, "7 to 96": 16}, "modes_that_carry_the_most_heat": [{"branch": 2, "at": "q = (1/5, 0, 0)", "equivalent_wavevectors": 2, "frequency_cm-1": 29, "speed_km_per_s": 3.1, "lifetime_ps": 33, "percent_of_heat": 5.1}, {"branch": 2, "at": "q = (0, 1/9, 1/3)", "equivalent_wavevectors": 4, "frequency_cm-1": 44, "speed_km_per_s": 3.1, "lifetime_ps": 16, "percent_of_heat": 4.6}, {"branch": 3, "at": "q = (0, 1/9, 0)", "equivalent_wavevectors": 2, "frequency_cm-1": 40, "speed_km_per_s": 5.1, "lifetime_ps": 14, "percent_of_heat": 4.3}, {"branch": 3, "at": "q = (1/5, 0, 0)", "equivalent_wavevectors": 2, "frequency_cm-1": 53, "speed_km_per_s": 5.6, "lifetime_ps": 7.9, "percent_of_heat": 3.8}, {"branch": 3, "at": "q = (1/5, 1/9, 0)", "equivalent_wavevectors": 4, "frequency_cm-1": 62, "speed_km_per_s": 4.7, "lifetime_ps": 6.0, "percent_of_heat": 3.4}, {"branch": 1, "at": "q = (1/5, 1/9, 0)", "equivalent_wavevectors": 4, "frequency_cm-1": 38, "speed_km_per_s": 3.1, "lifetime_ps": 13, "percent_of_heat": 3.3}, {"branch": 2, "at": "q = (1/5, 1/9, 0)", "equivalent_wavevectors": 4, "frequency_cm-1": 39, "speed_km_per_s": 3.2, "lifetime_ps": 11, "percent_of_heat": 2.9}, {"branch": 2, "at": "q = (0, 1/9, 0)", "equivalent_wavevectors": 2, "frequency_cm-1": 27, "speed_km_per_s": 3.5, "lifetime_ps": 19, "percent_of_heat": 2.8}], "heat_capacity_weighted_anharmonic_linewidth_percent_of_frequency": 5.0, "cubic_forces_at_classical_thermal_displacements_percent_of_harmonic": 22, "four_phonon_percent_of_heat_carrying_phonons_scattering": 7, "tunnelling_percent_of_conductivity": 29}, "ground_state": {"method": "r²SCAN+U", "program": "dft", "energy_above_hull_meV_per_atom": 1, "magnetic_order": "antiferromagnetic"}, "notes_on_the_results": {"notes": ["The conductivity would be 6% higher without four-phonon scattering, and unchanged in the relaxation-time approximation.", "Our own correction for the longest sound waves, which phono3py's mesh samples poorly, gives 15% of the conductivity.", "The grains' walls are taken to scatter every phonon. The conductivity in grains includes 0.70 W/(m K) of tunnelling, which was calculated again with the walls' scattering added to the modes' widths.", "Tunnelling isn't calculated again for the mean values without four-phonon scattering and with one isotope of each element, but is held at 0.70 W/(m K).", "By the fitted force constants, the lowest optical mode at Γ is 82 cm⁻¹, moving the atoms mostly along b, with 75% of its kinetic energy on Te and 17% on O; and the lowest mode of the waves that double the cell, at q = (1/2, 0, 0), is 49 cm⁻¹, moving the atoms mostly along b, with 43% of its kinetic energy on Fe (22% on Fe1 and 21% on Fe2), 33% on Te and 25% on O. A mode can be low because its atoms are heavy, so these shares needn't show which atom is held most loosely.", "At 600 K its phonons are strongly damped. Heat then also shifts their frequencies, which is left out, and can change the value by a third or more.", "A separate calculation of its harmonic spectrum, by frozen waves, found no imaginary mode at its own wavevectors."]}, "run_times": {"this_property": ["Drawing of randomly displaced supercells: 5 s on 4 vCPUs (AMD EPYC).", "r²SCAN+U single point, 74 runs (spin-polarised): from 15 s (96 atoms, 2 k-points) to 2.1 min (160 atoms, 6 k-points) on 16 vCPUs (AMD EPYC), summing to 52 min.", "PBEsol+U single point (32 atoms, 24 k-points, spin-polarised): 61 s on 4 vCPUs (AMD EPYC).", "PBEsol+U single point (32 atoms, 96 k-points, spin-polarised): 42 s on 16 vCPUs (AMD EPYC).", "PBEsol+U relaxation (32 atoms, 24 k-points, spin-polarised, 6 steps): 33 s on 16 vCPUs (AMD EPYC).", "PBEsol+U single point with band energies, 4 runs (32 atoms, 96 k-points, spin-polarised): from 60 s (bands at 10 k-points) to 99 s (bands at 80 k-points) on 16 vCPUs (AMD EPYC), summing to 5.2 min.", "PBEsol+U DFPT permittivity and Born charges with their ground state (32 atoms, 36 k-points, further k-points of its own for the field's response, spin-polarised): 2.1 min on 16 vCPUs (AMD EPYC).", "phono3py and FourPhonon, phonon Boltzmann transport with three-phonon scattering and randomly sampled four-phonon processes, after a fit of force constants to given forces (32 atoms, 135 three-phonon q-points): 14 min on 16 vCPUs (AMD EPYC).", "Together these used 20 vCPU-hours."]}}